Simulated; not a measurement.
{"formula": "AgPuO3", "space_group": "Pnma", "property": "band gap", "method": {"name": "HSE06, without phonons or spin–orbit coupling", "program": "dft", "known_error": "We have no test on such magnets, and in our tests on four magnetic dioxides of actinides HSE06 missed the measured gap by 0.3 eV on average."}, "notes": ["Spin–orbit coupling, which is left out, splits a partly filled f shell, and may change this gap markedly.", "Coordinates of k are in the reciprocal axes of the conventional cell.", "The remaining notes are on the crystal's structure and ground state.", "A partly filled 5f shell has several states in r²SCAN, and a calculation can end in one that is up to 0.1 eV per atom above the lowest, with another gap and another ranking of the magnetic orders.", "r²SCAN puts the filled 5f levels of plutonium too high and the empty ones too low, so the real gap may be much wider than r²SCAN's, as it was by 1.5 to 2 eV in our tests of three dioxides.", "r²SCAN can choose the wrong magnetic order, or give one to a crystal that really has none."], "caution": "The crystal's structure or ground state is in some doubt; see the notes after the results.", "values": {"band_gap_eV": 1.87, "gap_type": "direct", "valence_top_at": "Γ", "conduction_bottom_at": "Γ", "least_direct_gap_eV": 1.87, "band_gap_with_spin_orbit_eV": null}, "structure": {"cell": {"a": 6.02, "b": 8.161, "c": 5.694}, "sites": [["Ag", "4c", 0.001, 0.25, 0.4833], ["Pu", "4a", 0, 0, 0], ["O", "4c", 0.4875, 0.25, 0.6201], ["O", "8d", 0.2553, 0.5653, 0.7387]], "relaxed_in": "r²SCAN", "starting_structure": "a calculated one from the Open Quantum Materials Database"}, "ground_state": {"method": "r²SCAN", "program": "dft", "energy_above_hull_meV_per_atom": 75, "band_gap_eV": 0.7, "band_gap_with_spin_orbit_eV": 0.68, "magnetic_order": "ferromagnetic"}, "notes_on_the_results": {"notes": ["Both edges belong to the majority spin.", "The valence bands are as high at a point near k = (0, 0.33, 0), to within 0.01 eV.", "HSE06 with spin–orbit coupling isn't set up here for magnets. The change that the coupling makes in r²SCAN would leave a gap of 1.85 eV, but what it does to this partly filled shell there needn't hold in HSE06.", "The remaining notes are on the crystal's structure and ground state.", "The crystal's relaxation moved far from the starting structure.", "The ground state's moments on plutonium are the spins alone, without the orbital moments that spin–orbit coupling brings. The real moments on plutonium, and their order, may be quite different, or they may vanish."]}, "run_times": {"this_property": ["HSE06 single point with band energies, 2 runs (20 atoms, 36 k-points, bands at 8 k-points, spin-polarised): 6.4 to 6.9 min each on 16 vCPUs (AMD EPYC).", "PBEsol+U single point, 2 runs (20 atoms, 8 k-points, spin-polarised): 13 to 36 s each on 4 vCPUs (Intel Xeon).", "PBEsol+U search for the lowest filling of the orbitals (20 atoms, 8 k-points, spin-polarised, light settings): 2.5 min on 4 vCPUs (Intel Xeon).", "Together these used 3.8 vCPU-hours."]}}